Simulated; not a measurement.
{"property": "binding energies and charge levels of a defect pair", "host": "wurtzite GaN", "formula": "GaN", "space_group": "P6_3mc", "defect": "B on a site of Ga next to Ge on a site of Ga", "symbol": "B_Ga–Ge_Ga", "method": "The defects' values and the gaps are calculated by DFT, and not measured. The main ones are the hybrid HSE06's, with r²SCAN's beside them where those were obtained. The program is the DFT code, a plane-wave PAW code, at 420 eV, with one mean-value k-point in each supercell. In every functional the cell is held at r²SCAN's lattice, and the host's sites and the distances between them are r²SCAN's. At each charge r²SCAN relaxed many starts in the small cell (sites, bonds made or broken, spins and random moves), and the best of those in the main cell. HSE06 then relaxed the best few at the charges that might be stable, with further starts where a carrier might settle on one atom. Charged cells have Kumagai and Oba's correction (Phys. Rev. B 89, 195205), by our own code, with the static permittivity. Band edges are the perfect crystal's in the same functional, a hybrid's from a coarse mesh plus r²SCAN's change to a fine one, and they aren't shifted to the measured gap. As a check of the size, r²SCAN's lowest structures were relaxed again in the large cell. There is no spin–orbit coupling, dispersion term or vibrational energy. Each run's spin is collinear and fixed. Open shells with no net spin were tried only on dangling bonds in a covalent crystal, or where some moments had turned over by themselves. Holes on separate anions were mostly tried only with parallel spins, so their net spin is undecided.", "known_error": "Against 60 measured levels of pairs, most of them in Si and none a deep one in an oxide, this method's HSE06 missed by 0.09 eV on average and by at most 0.42, so close levels or spins may be in the wrong order, and 14 of the 60 came out metastable or at or beyond a band's edge. Against 18 measured binding energies HSE06 missed by 0.21 eV on average and by at most 0.74, nearly always binding too strongly. Other functionals' values weren't checked against measurements. Levels in wide-gap oxides and nitrides are probably less sure, since they move with the share of exact exchange. The large cell moved about 95% of r²SCAN's levels and bindings by 0.09 eV or less, though it tends to move a layered host's further. Searching 61 defects again, with three times the random moves, found a lower state in HSE06 for 5 of them, by 0.2 to 0.5 eV, and at 7 of 183 stable charges.", "definitions": "The two parts are nearest neighbours of their kinds of site, and an interstitial lies beside its partner or on an atom beside it. A binding energy is the separate parts' energy less the pair's, so it's positive where they attract. At a fixed charge the parts share it in the cheapest way that their counted states allow, which may leave a hole (h⁺) or an electron (e⁻) to the crystal. At a given Fermi level each has its own stable charge, and electrons come and go at that level. A neutral defect is the lowest of its neutral state and its charged ones with their carriers given to the crystal, at the band's edge or self-trapped. Each charge has the lowest sites, shape and spin that were found for it, so a level may join states on unlike sites. Levels are thermodynamic. Stable charges, structures and unlabelled values are HSE06's. A level at or just beyond an edge is of a localised state, and may lie inside the real gap, above all where HSE06's is too narrow. Another functional's values are for the same charges, from its own valence band, and may lie outside its own gap. They're left out where no such state was obtained in it, or its lowest isn't counted. A state isn't counted if a carrier has over 30% of its weight spread on the far half of the atoms, so shallow, hydrogen-like levels are missing, and such a donor or acceptor shows as charged across the gap. Nor is one in which the host breaks down at an extreme charge, by joining its anions with more holes than the parts bring or by further atoms leaving their sites, though most that have a milder charge's shape do count, as do most pairs with v_O at +2. Such states weren't searched in full. A state's energy is its cell's less the perfect cell's, with its electrons exchanged at the valence band's top and no reservoir for its atoms. Its nearest atoms are in Å from its middle. An atom's moment is the spin in its share of the cell, which can be a neighbour's dangling bond's. A small v is a vacancy.", "notes_with_values_in_HSE06_unless_they_name_another_method": [], "band_gap_eV": {"HSE06": 3.2, "r2SCAN": 2.35}, "binding_energies": {"at_fixed_charge": [{"reaction": "B_Ga(0) + Ge_Ga(+1) → B_Ga–Ge_Ga(+1)", "binding_eV": {"HSE06": -0.03, "r2SCAN": -0.03, "r2SCAN_in_the_large_cell": -0.03}}], "by_fermi_level_in_HSE06": [{"fermi_level": "the valence band's top", "reaction": "B_Ga(+1) + Ge_Ga(+1) + e⁻ → B_Ga–Ge_Ga(+1)", "binding_eV": {"HSE06": -0.08}}, {"fermi_level": "mid-gap", "reaction": "B_Ga(0) + Ge_Ga(+1) → B_Ga–Ge_Ga(+1)", "binding_eV": {"HSE06": -0.04}}, {"fermi_level": "the conduction band's bottom", "reaction": "B_Ga(0) + Ge_Ga(+1) → B_Ga–Ge_Ga(+1)", "binding_eV": {"HSE06": -0.03}}], "between_neutral_defects_in_HSE06": {"binding_eV": {"HSE06": -0.03}, "with_their_carriers_in_the_crystal": ["B_Ga–Ge_Ga(+1)", "Ge_Ga(+1)"]}, "further_apart_in_r2SCAN": {"charge": 1, "about": "Some pairings beyond nearest neighbours, on the nearest pair's kinds of site, each relaxed once at its spin, with no search. A negative energy means that it's bound more strongly.", "pairings": [{"sites_apart_Å": 4.5, "energy_above_the_nearest_pair_eV": {"r2SCAN": -0.06}}, {"sites_apart_Å": 4.5, "energy_above_the_nearest_pair_eV": {"r2SCAN": -0.05}}]}}, "stable_charges_in_HSE06": [1], "charge_transition_levels": [], "parts_alone": {"B_Ga": {"stable_charges_in_HSE06": [1, 0], "charge_transition_levels": [{"transition": "(+1/0)", "above_valence_band_eV": {"HSE06": 0.04, "r2SCAN": -0.42, "r2SCAN_in_the_large_cell": -0.44}, "below_conduction_band_in_HSE06_eV": 3.15}]}, "Ge_Ga": {"stable_charges_in_HSE06": [1], "charge_transition_levels": []}}, "states": [{"method": "HSE06", "charge": 2, "stable_for_fermi_levels_eV": null, "net_spin_μB": 1, "structure": "One Ge lies on a 4-fold site of Ga, with 4 N at 1.86 to 1.94 Å. One B lies 0.54 Å from a 4-fold site of Ga, with 3 N at 1.51 to 1.58 Å. Those two atoms are 2.79 Å apart. Its largest moments, in μB, are 0.81 on N.", "energy_eV": {"HSE06": 3114.852}, "of_which_Kumagai_Oba_correction_eV": 0.508}, {"method": "HSE06", "charge": 1, "stable_for_fermi_levels_eV": [0.0, 3.2], "net_spin_μB": 0, "structure": "One Ge lies on a 4-fold site of Ga, with 4 N at 1.87 to 1.91 Å. One B lies on a 4-fold site of Ga, with 4 N at 1.63 to 1.79 Å. Those two atoms are 3.13 Å apart.", "energy_eV": {"HSE06": 3114.393}, "of_which_Kumagai_Oba_correction_eV": 0.096, "nearest_atoms": ["Ge 0.77 -0.44 1.29", "B -0.77 0.44 -1.29", "N 0.57 -0.33 -1.79", "N -2.13 -0.33 -1.77", "N -0.78 2.01 -1.77", "N -0.73 0.43 0.51", "N 2.33 0.43 0.73", "N 0.80 -2.23 0.73", "N 0.78 -0.45 3.19"]}, {"method": "HSE06", "charge": -1, "stable_for_fermi_levels_eV": null, "net_spin_μB": 0, "structure": "One B lies 0.67 Å from a 4-fold site of Ga, with 3 N at 1.39 to 1.56 Å. One Ge lies on a 4-fold site of Ga, with 3 N at 2.00 to 2.02 Å. Those two atoms are 3.52 Å apart.", "energy_eV": {"HSE06": 3121.659}, "of_which_Kumagai_Oba_correction_eV": 0.24}], "search": {"charges_tried": [-1, 0, 1, 2, 3], "r2SCAN_relaxations_in_the_small_cell": 309, "r2SCAN_relaxations_in_the_main_cell": 22, "HSE06_relaxations": 6}, "host_crystal": {"lattice": "relaxed in r²SCAN", "primitive_cell_Å": ["3.1830 0.0000 0.0000", "-1.5915 2.7566 0.0000", "0.0000 0.0000 5.1833"], "atoms_Å": ["Ga 0.0000 1.8377 0.0001", "Ga 1.5915 0.9189 2.5917", "N 0.0000 1.8377 1.9530", "N 1.5915 0.9189 4.5447"], "static_permittivity_in_r2SCAN_xx_yy_zz": [9.6, 9.6, 10.6], "supercells": {"small": {"atoms": 72, "nearest_image_Å": 9.9}, "main": {"atoms": 156, "nearest_image_Å": 12.6, "matrix": [[3, -1, 1], [-2, -3, 2], [1, -2, -2]], "k_point": [0.23, 0.27, 0.25]}, "large": {"atoms": 312, "nearest_image_Å": 16.4}}}, "run_times": ["search of many r²SCAN relaxations, four at a time, in the small cell, 8 runs (72 atoms): 748 to 1,320 s each on 16 vCPUs (AMD EPYC).", "r²SCAN relaxation, in the main cell, 27 runs: 49 to 293 s each on 8 vCPUs (AMD EPYC).", "HSE06 band edges, in the primitive cell (4 atoms): 11 s on 32 vCPUs (AMD EPYC).", "r²SCAN band edges, in the primitive cell, 2 runs (4 atoms): 6 to 9 s each on 32 vCPUs (AMD EPYC).", "HSE06 relaxation, in the main cell, 7 runs: 6 to 11 s each on one H100.", "r²SCAN relaxation, in the large cell: 58 s on 32 vCPUs (AMD EPYC).", "r²SCAN relaxation, in the large cell: 6 s on one H100."]}